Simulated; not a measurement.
{"title": "A matched pair for the selective deposition of HfO₂: Hf(NMe₂)₄, with SiMe₃(NMe₂) as the inhibitor, on NH-covered TiN and on HfO₂", "precursor": "Hf(NMe₂)₄ [tetrakis(dimethylamido)hafnium]", "inhibitor": "SiMe₃(NMe₂) [(dimethylamino)trimethylsilane]", "co-reactant": "H₂O [water]", "series": ["Selective deposition: Hf(NMe₂)₄ [tetrakis(dimethylamido)hafnium], after SiMe₃(NMe₂) [(dimethylamino)trimethylsilane], on two surfaces. The first is each member in turn, and the second is amorphous HfO₂ with 6.7 OH per nm²"], "method": "Plane-wave PAW DFT, on periodic slabs. Learned potentials quenched any glass and proposed the poses and paths, and r²SCAN+rVV10 refined the lowest, so it gives the structures, bond lengths and charges. The other functionals' energies are single points on those structures, with hybrids only where the slab has a gap. A lower pose or path may exist, and only a few sorts of first reaction were searched. On a layer those were up to three sorts at what is left of the surface, and one attack on the inhibitor.", "known_errors": "Such calculations failed our test of whether they predict a measured selectivity. A kinetic rule, which we fixed beforehand, turned their energies into a call of growth on one surface, on the other, or with no selectivity. It was right for 22 of 50 published cases (44%), where always saying “no selectivity” is right for 25. Of the 25 selective cases it got 6 and had 3 backwards, and it called 9 of the other 25 selective. Where all the functionals agreed it was right for 19 of 38. On 24 further cases it got 11, as does that same guess. This tests the slabs, the energies and that rule together, and says nothing of any one energy's accuracy. The simpler comparisons of rates that are given here weren't tested themselves, and neither they nor the methods' agreement should be read as a forecast of whether or where a film grows. Each surface is one small, ideal patch, which is taken to stay as it is. A rate is that of the most reactive site that was found, however scarce, so a face with few such sites can seem as reactive as one with many. Steps, grain boundaries, dirt, later reactions, the precursor's decomposition in the gas and the growth of nuclei are left out, so a ratio of first steps' rates isn't a film's selectivity. This method's transition states missed our check against measurements: r²SCAN+rVV10 put 18 of 19, mostly of small molecules on silicon and metals, lower against the gas than experiments do, and was off by 0.38 eV on average (76% of their mean size, or 3.7 decades in a rate at 250 °C), and rev-vdW-DF2 by 0.30 eV (59%). A second check judged r²SCAN+rVV10's mean errors by pass marks that we fixed beforehand. Its measurements are mostly of small molecules, and its desorptions mostly of weakly bound ones, near 200 K. The 55 free-energy barriers to desorption from metals were 22% off, mostly too high, which passes, but is no better than guessing one value for all (rev-vdW-DF2 was 30% off, mostly too low, and misses). Without Au and Ag r²SCAN+rVV10's error is 32%, which would miss. The 31 on bare oxides and graphite were 18% off, which passes (rev-vdW-DF2 was 29% off, and misses). The 20 prefactors of desorption were 1.5 decades off, mostly too high, which only just passes, but is no better than guessing one value for all. The 16 free-energy barriers to a first reaction on metals were 26% off, mostly too low, which misses (rev-vdW-DF2 was 26% off, mostly too low, and misses). The 14 free-energy barriers to a layer's decomposition on metals were 51% off, mostly too high, which misses, and is no better than guessing one value for all (rev-vdW-DF2 was 50% off, and misses). The worst was four times too high, in a perfect layer that left its fragments no free site, and 3 more layers gave no value. The 10 chances that a precursor reacts at a collision were 4.2 decades off, too high in 8, which misses, and is no better than guessing one value for all (rev-vdW-DF2 was 4.0 decades off, too high in 8, and misses). About half of those references are our estimates from the dose that saturates a face, whereas the calculation is for its best site. The 12 chances that H₂ or CH₄ reacts at a collision with a metal were 1.6 decades off, too high in 12, which passes (rev-vdW-DF2 was 1.0 decades off, too high in 10, and passes). The 43 full layers' densities were 27% off, which misses. On metals the outcome was right for 42 of 43 molecules that react on heating, and 18 of 27 that leave whole, which misses. Another 5 of its slowest cases hadn't ended. No rate was checked for a precursor of Mo, Ru or Hf, on a native oxide, or for any precursor on a layer.", "definitions": "Energies are electronic ones, in eV, with no zero-point term. A binding energy, a top and a reaction energy count from the surface and the molecule apart, and are negative where they lie lower. A reaction's top is its highest saddle, or what stands in for one, and its products may lie higher still. Its barrier is that top above the whole molecule's bound state, as it's given. No barrier was searched between that state and the gas or a path's start, so the desorption barrier is taken as the binding's size. A reaction's values are those of the site where its path was followed, and its product may lie lower at another. A table of the fastest reaction's rates takes each method's own fastest at each temperature. But on a layer each reaction's way in from the gas was followed too, and gives the top where it's the harder step. A layer's loss counts from the intact layer, with any co-reactant apart. It's that of one of the better-held molecules, so a weaker one may go sooner, and the last ones later. A method that has no value for it is given r²SCAN+rVV10's in the fates. Those and the uptakes are a freshly dosed layer's, before any co-reactant. A star marks what is bound to the surface, and ·H a molecule or ligand that has taken up a hydrogen.", "rates": {"about": "Rates are by transition-state theory, from each named method's energies on r²SCAN+rVV10's structures, with a value for each temperature. The spread is the range of the methods' logarithms. rev-vdW-DF2 and optB88-vdW are close kin, so their agreement shows little. Gases are ideal, with their translation, rigid rotation, symmetry number and spin. Calculated vibrations are r²SCAN+rVV10's harmonic ones, of the whole molecule and of the surface's light atoms that it engages. A small imaginary one counts as real, and any under 50 cm⁻¹ is raised to that. Estimated vibrations come from a rule of ours, which turns a gas's rigid motions into soft vibrations and is fitted to calculated ones, so their prefactors are only typical ones. On 919 calculated states, most of them outside that fit, it misses the free energy's thermal part by 12% on average (about 13-fold in a rate at 280 °C), and by far more with bulky ligands, so it's shifted to match a like calculated state where there is one. For a bulky precursor that is bonded or reacting on an insulator's layer, that shift instead comes from fits of ours to how tightly its structure is held, made on about 4,000 calculated states. With each face left out in turn, they miss those states' thermal part by 5% on average (about threefold in a rate at 250 °C). They're less sure in the most crowded states, and at a top that is no saddle. Every site is taken to cover 0.2 nm², to match the calculated one, to ignore its neighbours and to trap each molecule that strikes it while it's empty. Desorption follows from that by detailed balance. “At once” marks a constant over kT/h, about 10¹³ s⁻¹, where this theory fails and no spread is given. A reaction's rate is how fast an unreacted site is converted for good, if that were its only reaction. A product can fall back until its by-product leaves, or until a further step uses it up, which is assumed to take a second. Only the time that a site spends unreacted is counted, so a rate can exceed that step's. A layer's group that leaves as a molecule counts as lost only once it's in the gas. The rate includes the wait for a molecule, so it can't exceed the collisions, and methods that all reach that limit may still differ on the barrier. Tunnelling, other conformers and a weakly bound molecule's free gliding are left out, so the spread isn't the whole error. These are single steps on an ideal face, and not rates of growth.", "celsius": [150, 250, 350], "pressures_Pa": {"precursor": 10, "inhibitor": 100, "co-reactant": 100}}, "surfaces": {"NH-covered TiN": {"is": "TiN(111), with a full layer of NH in the places of the next N", "note": "The full, ordered layer is an idealised ending.", "work_function_eV": {"r²SCAN+rVV10": 2.49}}, "HfO₂": {"is": "amorphous HfO₂ with 6.7 OH per nm²", "note": "This is one patch of 1.2 nm² of one glass, whose sites differ from each other and from other patches'.", "slab's_band_edges_from_the_vacuum_eV": {"r²SCAN+rVV10": {"highest_filled": -5.69, "lowest_empty": -1.4}, "HSE06-D3(BJ)": {"highest_filled": -6.39, "lowest_empty": -1.07}}}}, "precursor_on_the_clean_surfaces": {"NH-covered TiN": {"cell": "0.93 nm², 120 atoms before the gas, 3×3 k-points and 540 eV", "whole_molecule": {"held_by": "no bond or hydrogen bond, going by distances", "shortest_distances_Å": {"its N to the face's H": 2.44}, "bader_charge_of_the_bound_molecule_e": 0.01, "binding_energy_eV": {"r²SCAN+rVV10": -0.94, "rev-vdW-DF2": -0.78, "optB88-vdW": -1.11, "spread": "0.33 eV (35%)"}, "vibrations": "calculated", "desorption": {"log10_rate_constant_per_second": {"r²SCAN+rVV10": [9.7, 11.6, 12.9], "rev-vdW-DF2": [11.6, "at once", "at once"], "optB88-vdW": [7.7, 10.0, 11.5], "spread": [3.9, null, null]}}}, "fastest_reaction_by_r²SCAN+rVV10_at_250_C": {"equation": "N–H* + Hf(NMe₂)₄ → N–Hf(NMe₂)₃* + HNMe₂", "doubts": ["Some of these results are doubtful; see the notes after them."], "sort": "exchange of its NMe₂ with the face's N–H", "lengths_at_its_top_Å": {"N–H, parting": 1.28, "H–N, forming": 1.27, "Hf–N, forming": 2.4}, "the_same_with_the_product_settled_to_a_lower_form_which_the_rates_do_not_use_eV": {"r²SCAN+rVV10": -1.5, "rev-vdW-DF2": -1.23, "optB88-vdW": -1.43, "spread": "0.27 eV (18%)"}, "desorption_barrier_of_the_by_product_eV": "The products lie under 0.1 eV higher apart than where the path ended, which may be a strained state.", "vibrations": "calculated", "notes_on_the_results": {"doubts": ["A neighbouring proton served, and at the path's end its group hasn't got the reacting group's own in return.", "On its path the molecule comes near its periodic image, so the values include that contact."]}}}, "HfO₂": {"cell": "1.19 nm², 105 atoms before the gas, 1×1 k-points and 540 eV", "doubts": ["Some of these results are doubtful; see the notes after them."], "whole_molecule": {"held_by": "1 bond between its Hf and the face's O, 1 bond between its N and the face's Hf and 1 hydrogen bond between its N and the face's H", "shortest_distances_Å": {"its Hf to the face's O": 2.13, "its N to the face's Hf": 2.33, "its N to the face's H": 1.88}, "its_most_stretched_bond": "Hf–N, by 11%", "bader_charge_of_the_bound_molecule_e": 0.07, "binding_energy_eV": {"r²SCAN+rVV10": -2.19, "rev-vdW-DF2": -1.83, "optB88-vdW": -2.14, "HSE06-D3(BJ)": -2.18, "ωB97M-V": -2.24, "spread": "0.41 eV (19%)"}, "vibrations": "calculated", "desorption": {"log10_rate_constant_per_second": {"r²SCAN+rVV10": [-2.5, 2.2, 5.5], "rev-vdW-DF2": [1.7, 5.7, 8.3], "optB88-vdW": [-1.9, 2.7, 5.9], "HSE06-D3(BJ)": [-2.4, 2.3, 5.5], "ωB97M-V": [-3.2, 1.7, 5.0], "spread": [4.9, 4.0, 3.3]}}}, "fastest_reaction_by_r²SCAN+rVV10_at_250_C": {"equation": "O–H* + Hf(NMe₂)₄ → O–Hf(NMe₂)₃* + HNMe₂", "doubts": ["Some of these results are doubtful; see the notes after them."], "sort": "exchange of its NMe₂ with the face's O–H", "lengths_at_its_top_Å": {"O–H, parting": 1.1, "H–N, forming": 1.5, "Hf–O, forming": 2.56}, "desorption_barrier_of_the_by_product_eV": {"r²SCAN+rVV10": 1.08, "rev-vdW-DF2": 0.94, "optB88-vdW": 1.08, "HSE06-D3(BJ)": 0.92, "ωB97M-V": 1.17, "spread": "0.25 eV (23%)"}, "vibrations": "calculated and estimated", "notes_on_the_results": {"doubts": ["Another proposed path, which might be lower, came to nothing in DFT."]}}, "other_reactions": [{"equation": "Hf(NMe₂)₄ → HfC₈H₂₄N₄(H)*, with what it took from the face in brackets", "no_result": "DFT followed it, but its top, its product or its rate was unsound, so its values are left out. As calculated it wasn't clearly faster than those that are given, though it might be."}, {"equation": "Hf(NMe₂)₄ → Hf(NMe₂)₃* + NMe₂*", "no_result": "DFT followed it, but its top, its product or its rate was unsound, so its values are left out. As calculated it wasn't clearly faster than those that are given, though it might be."}], "notes_on_the_results": {"doubts": ["The face has rearranged under the bound molecule, in that 1 of its Hf–O bonds parted. The binding includes that, and no barrier to it was searched for."]}}}, "inhibitor_on_the_clean_surfaces": {"NH-covered TiN": {"cell": "0.93 nm², 120 atoms before the gas, 3×3 k-points and 540 eV", "whole_molecule": {"held_by": "1 hydrogen bond between its N and the face's H", "shortest_distances_Å": {"its N to the face's H": 2.19}, "bader_charge_of_the_bound_molecule_e": 0.01, "binding_energy_eV": {"r²SCAN+rVV10": -0.66, "rev-vdW-DF2": -0.58, "optB88-vdW": -0.78, "spread": "0.20 eV (30%)"}, "vibrations": "calculated", "desorption": {"log10_prefactor_per_second_at_250_C": 17.6, "log10_rate_constant_per_second": {"r²SCAN+rVV10": [11.0, 12.3, 13.1], "rev-vdW-DF2": [11.9, 13.0, "at once"], "optB88-vdW": [9.6, 11.1, 12.1], "spread": [2.3, 1.9, null]}}}, "fastest_reaction_by_r²SCAN+rVV10_at_250_C": {"equation": "N–H* + SiMe₃(NMe₂) → N–SiMe₃* + HNMe₂", "sort": "exchange of its NMe₂ with the face's N–H", "lengths_at_its_top_Å": {"N–H, parting": 2.29, "H–N, forming": 1.04, "Si–N, forming": 2.26}, "reaction_energy_with_the_by_product_in_the_gas_eV": {"r²SCAN+rVV10": -0.36, "rev-vdW-DF2": -0.27, "optB88-vdW": -0.37, "spread": "0.10 eV (28%)"}, "desorption_barrier_of_the_by_product_eV": {"r²SCAN+rVV10": 0.47, "rev-vdW-DF2": 0.42, "optB88-vdW": 0.54, "spread": "0.12 eV (26%)"}, "vibrations": "calculated", "log10_prefactor_per_second_at_250_C": 9.2}}, "HfO₂": {"cell": "1.19 nm², 105 atoms before the gas, 1×1 k-points and 540 eV", "whole_molecule": {"held_by": "1 bond between its N and the face's Hf", "shortest_distances_Å": {"its N to the face's Hf": 2.73}, "its_most_stretched_bond": "Si–N, by 4%", "bader_charge_of_the_bound_molecule_e": 0.02, "binding_energy_eV": {"r²SCAN+rVV10": -1.17, "rev-vdW-DF2": -0.89, "optB88-vdW": -1.18, "HSE06-D3(BJ)": -1.27, "ωB97M-V": -1.31, "spread": "0.42 eV (36%)"}, "vibrations": "calculated", "desorption": {"log10_prefactor_per_second_at_250_C": 19.3, "log10_rate_constant_per_second": {"r²SCAN+rVV10": [6.9, 9.3, 10.9], "rev-vdW-DF2": [10.4, 12.1, "at once"], "optB88-vdW": [6.9, 9.3, 10.9], "HSE06-D3(BJ)": [5.8, 8.4, 10.1], "ωB97M-V": [5.3, 8.0, 9.8], "spread": [5.1, 4.1, null]}}}, "fastest_reaction_by_r²SCAN+rVV10_at_250_C": {"equation": "O–H* + SiMe₃(NMe₂) → O–SiMe₃* + HNMe₂", "sort": "exchange of its NMe₂ with the face's O–H", "lengths_at_its_top_Å": {"O–H, parting": 1.67, "H–N, forming": 1.04, "Si–O, forming": 1.85}, "reaction_energy_with_the_by_product_in_the_gas_eV": {"r²SCAN+rVV10": -0.96, "rev-vdW-DF2": -0.85, "optB88-vdW": -0.94, "HSE06-D3(BJ)": -1.02, "ωB97M-V": -0.95, "spread": "0.17 eV (18%)"}, "desorption_barrier_of_the_by_product_eV": {"r²SCAN+rVV10": 0.95, "rev-vdW-DF2": 0.84, "optB88-vdW": 1.01, "HSE06-D3(BJ)": 0.97, "ωB97M-V": 0.93, "spread": "0.17 eV (18%)"}, "vibrations": "calculated", "log10_prefactor_per_second_at_250_C": 11.8}, "other_reactions": [{"equation": "SiMe₃(NMe₂) → SiMe₃* + NMe₂*, with further changes of bonds", "doubts": ["Some of these results are doubtful; see the notes after them."], "r²SCAN+rVV10": {"reaction_energy_eV": -1.41}, "notes_on_the_results": {"doubts": ["Bonds other than its own changed too, and the energies include that.", "Its reaction energy is that of a lower form of the product, to which no way was calculated."]}}]}}, "inhibitor_layers": {"NH-covered TiN": {"no_layer": "No layer was built, since by r²SCAN+rVV10 the whole molecule leaves within a second even at 100 °C, and no reaction that was found would leave a lasting product within an hour at 1 kPa and up to 400 °C."}, "HfO₂": {"height_Å": 3.5, "bonds_to_the_face": {"Si–O": {"for_each_molecule": 1.0, "mean_Å": 1.66}}, "share_of_the_face_hidden_from_above": 0.76, "widest_opening_from_above_Å": 3.5, "widest_opening_with_one_missing_Å": 5.1, "face's_protons_left_in_the_cell": {"O–H": 5}, "energy_of_adding_the_first_eV": {"r²SCAN+rVV10": -1.02, "rev-vdW-DF2": -0.89, "optB88-vdW": -1.01, "HSE06-D3(BJ)": -1.08, "ωB97M-V": -1.03, "spread": "0.19 eV (19%)"}, "loss_by_heat": {"equation": "C₃H₉OSi* + H* → C₃H₁₀OSi", "note": "In r²SCAN+rVV10 its top is crossed far faster than this, and the rate is set by the escape of what leaves.", "reaction_energy_with_the_by_product_adsorbed_eV": {"r²SCAN+rVV10": 0.79, "rev-vdW-DF2": 0.72, "optB88-vdW": 0.72, "HSE06-D3(BJ)": 0.78, "ωB97M-V": 0.82, "spread": "0.10 eV (13%)"}, "reaction_energy_with_the_by_product_in_the_gas_eV": {"r²SCAN+rVV10": 2.28, "rev-vdW-DF2": 2.02, "optB88-vdW": 2.25, "HSE06-D3(BJ)": 2.31, "ωB97M-V": 2.36, "spread": "0.34 eV (15%)"}, "vibrations": "calculated", "log10_rate_per_molecule_per_second": {"r²SCAN+rVV10": [-7.8, -2.8, 0.5], "rev-vdW-DF2": [-4.7, -0.3, 2.6], "optB88-vdW": [-7.4, 0.8], "HSE06-D3(BJ)": [-8.2, -3.1, 0.3], "ωB97M-V": [-8.7, -3.6, -0.1]}}, "loss_by_H₂O": {"equation": "C₃H₉OSi* + H₂O → C₃H₁₀OSi + OH*", "reaction_energy_with_the_by_product_in_the_gas_eV": {"r²SCAN+rVV10": 0.47, "rev-vdW-DF2": 0.45, "optB88-vdW": 0.6, "HSE06-D3(BJ)": 0.62, "ωB97M-V": 0.55, "spread": "0.17 eV (36%)"}, "vibrations": "calculated", "log10_rate_per_molecule_per_second": {"r²SCAN+rVV10": [0.6, 1.0, 1.1], "rev-vdW-DF2": [0.1, 0.3, 0.5], "optB88-vdW": [0.1, 0.5, 0.7], "HSE06-D3(BJ)": [-0.7, -0.3, 0.0], "ωB97M-V": [-0.4, 0.3, 0.5], "spread": [1.3, 1.3, 1.1]}}}}, "precursor_on_a_full_layer": {"HfO₂": {"note": "These take the layer as given, though r²SCAN+rVV10 doesn't show it to stay at 350 °C.", "cell": "1.19 nm², with 141 atoms in the slab and its layer, 1×1 k-points and a cutoff of 540 eV", "not_searched": ["The clean face's reaction Hf(NMe₂)₄ → Hf(NMe₂)₃* + NMe₂* wasn't searched here."], "whole_molecule": {"held_by": "no bond or hydrogen bond, going by distances", "shortest_distances_Å": {"its N to an inhibitor's H": 2.48}, "height_of_its_Hf_above_the_undisturbed_layer's_highest_heavy_atom_Å": 0.6, "bader_charge_of_the_bound_molecule_e": 0.01, "binding_energy_eV": {"r²SCAN+rVV10": -0.94, "rev-vdW-DF2": -0.76, "optB88-vdW": -1.22, "HSE06-D3(BJ)": -1.06, "ωB97M-V": -1.1, "spread": "0.46 eV (49%)"}, "vibrations": "estimated", "desorption": {"log10_prefactor_per_second_at_250_C": 19.1, "log10_rate_constant_per_second": {"r²SCAN+rVV10": [9.2, 11.1, 12.4], "rev-vdW-DF2": [11.4, 12.9, "at once"], "optB88-vdW": [5.9, 8.5, 10.1], "HSE06-D3(BJ)": [7.8, 10.0, 11.4], "ωB97M-V": [7.3, 9.6, 11.1], "spread": [5.5, 4.4, null]}}}, "fastest_reaction_by_r²SCAN+rVV10_at_250_C": {"equation": "Hf(NMe₂)₄ → HfC₈H₂₄N₄(H)*, with what it took from the face in brackets", "doubts": ["Some of these results are doubtful; see the notes after them."], "sort": "a reaction in which the face's O–H bond parts", "lengths_at_its_top_Å": {"O–H, parting": 1.2, "N–H, forming": 1.34}, "reaction_energy_eV": {"r²SCAN+rVV10": -0.79, "rev-vdW-DF2": -0.58, "optB88-vdW": -1.09, "HSE06-D3(BJ)": -0.82, "ωB97M-V": -0.91, "spread": "0.51 eV (65%)"}, "vibrations": "calculated and estimated", "log10_prefactor_per_second_at_250_C": 10.8, "notes_on_the_results": {"doubts": ["By r²SCAN+rVV10 at 250 °C its product mostly falls back, so its rate rests on the assumed further step, and would be higher if that is quicker.", "Its product has a HfC₈H₂₅N₄ with no bond to the face or the layer. Whether that would stay wasn't calculated."]}}, "other_reactions": [{"equation": "O–H* + Hf(NMe₂)₄ → O–Hf(NMe₂)₃* + HNMe₂", "doubts": ["Some of these results are doubtful; see the notes after them."], "notes_on_the_results": {"doubts": ["The search drew one of the face's own O atoms 2.1 Å up in the products, and the energies include that. No barrier to that was calculated.", "Other bonds changed too, or an inhibitor was pushed up, and the energies include that."]}}, {"equation": "O–[C₃H₉Si]* + Hf(NMe₂)₄ → O–Hf(NMe₂)₃* + [C₃H₉Si]NMe₂, where the inhibitor's group is in square brackets", "doubts": ["Some of these results are doubtful; see the notes after them."], "notes_on_the_results": {"doubts": ["Its saddle wasn't followed down to the reactants and the products.", "Other bonds changed too, or an inhibitor was pushed up, and the energies include that."]}}]}}, "precursor_on_a_layer_with_one_molecule_missing": {"HfO₂": {"note": "These take the layer as given, though r²SCAN+rVV10 doesn't show it to stay at 350 °C.", "cell": "1.19 nm², with 129 atoms in the slab and its layer, 1×1 k-points and a cutoff of 540 eV", "not_searched": ["The clean face's reaction Hf(NMe₂)₄ → Hf(NMe₂)₃* + NMe₂* wasn't searched here."], "whole_molecule": {"held_by": "no bond or hydrogen bond, going by distances", "shortest_distances_Å": {"its H to the face's Hf": 2.69}, "height_of_its_Hf_above_the_undisturbed_layer's_highest_heavy_atom_Å": 0.2, "bader_charge_of_the_bound_molecule_e": 0.01, "binding_energy_eV": {"r²SCAN+rVV10": -1.04, "rev-vdW-DF2": -0.9, "optB88-vdW": -1.33, "HSE06-D3(BJ)": -1.25, "ωB97M-V": -1.15, "spread": "0.43 eV (41%)"}, "vibrations": "estimated", "desorption": {"log10_prefactor_per_second_at_250_C": 19.1, "log10_rate_constant_per_second": {"r²SCAN+rVV10": [8.1, 10.2, 11.6], "rev-vdW-DF2": [9.7, 11.5, 12.7], "optB88-vdW": [4.6, 7.4, 9.3], "HSE06-D3(BJ)": [5.6, 8.2, 9.9], "ωB97M-V": [6.8, 9.1, 10.7], "spread": [5.1, 4.1, 3.4]}}}, "other_reactions": [{"doubts": ["Its top is a structure with a sum of its reacting bonds' lengths held where, in DFT's own scan along that, the force on its spring changed sign.", "Some of these results are doubtful; see the notes after them."], "notes_on_the_results": {"doubts": ["Its top is a constrained structure, and no saddle.", "Other bonds changed too, or an inhibitor was pushed up, and the energies include that."]}}]}}, "comparison": {"about": "These are calculated steps on ideal slabs, and no forecast of whether or where a film grows, even where the methods agree. A rule that we built on such steps called 22 of 50 published cases of selective deposition rightly (44%), where always saying “no selectivity” gets 25. What follows comes from the same states as the rates above. The precursor's uptake is how often an empty site gains it for at least a second. Where the bound molecule stays that long, every collision is assumed to count, less any that a calculated saddle before that state turns back. Otherwise it's the collisions times the chance of its likeliest reaction that leaves its central atom there. It has a range where a product can fall back or carry that atom off, or where the whole molecule, if it ignored its neighbours, would fill most sites but leaves within a second, as the further step that uses that state up takes a second or no time. Where r²SCAN+rVV10 has a by-product leave within that second, its calculated exit is the further step, and gives no range. By our own criterion the inhibitor stays where a lone molecule takes the layer's form within 100 s at 100 Pa, and then can't return to the gas within a second. A form that loses an H to a metal, or an acidic one to a bare metallic nitride's N or a metal's adsorbed O (whose hop to the metal is assumed), stays instead unless it's over 0.2 eV uphill in free energy, with that H adsorbed or gone as H₂ at 0.1 Pa, and always where we lack the H's energy. The layer is then taken to be complete, unless heat removes one of its molecules, or takes one over the top of a scission on a metal (other than a β hydrogen's), within a second, which may only thin it, and the precursor then has no rate. Nor has it where a form that wouldn't last crosses such a top, or loses one of two fragments other than H, sooner than it returns to the gas. Otherwise, where no form stays the surface is taken to be clean, though a few molecules may still break there, and where only another form does, whose layer wasn't calculated, the precursor has no rate. A layer is full by our own cut-off on what a further molecule gains, and a missing molecule's site is as it was before the inhibitor came. Further bonds, cross-links and reactions of a molecule's leftover ligands are left out, and only a few sorts of loss were searched. A form that has given off a by-product is assumed not to return, though on a hydroxylated oxide it might, by taking a neighbouring OH's proton.", "the_inhibitor's_fate": {"NH-covered TiN": {"r²SCAN+rVV10": ["reacts too slowly to stay", "reacts too slowly to stay", "reacts too slowly to stay"], "rev-vdW-DF2": ["reacts too slowly to stay", "reacts too slowly to stay", "reacts too slowly to stay"], "optB88-vdW": ["reacts too slowly to stay", "reacts too slowly to stay", "reacts too slowly to stay"]}, "HfO₂": {"r²SCAN+rVV10": ["stays", "stays", "thins or decomposes"], "rev-vdW-DF2": ["stays", "stays", "thins or decomposes"], "optB88-vdW": ["stays", "stays", "thins or decomposes"], "HSE06-D3(BJ)": ["stays", "stays", "thins or decomposes"], "ωB97M-V": ["stays", "stays", "stays"]}}, "log10_of_the_precursor's_uptake_on_NH-covered TiN_over_that_on_HfO₂": {"without the inhibitor": {"r²SCAN+rVV10": [-7.2, -7.5, -7.7], "rev-vdW-DF2": [-10.4, -10.1, -9.7], "optB88-vdW": [-6.5, -6.9, -7.2], "spread": [3.9, 3.2, 2.5]}}, "at_250_C": {"the inhibitor": "By r²SCAN+rVV10, on NH-covered TiN the inhibitor reacts too slowly to stay, and on HfO₂ it stays. On HfO₂ heat removes a better-held molecule of the layer in about 10^3 s (C₃H₉OSi* + H* → C₃H₁₀OSi, +2.3 eV). What that leaves can differ from the calculated gap. On HfO₂ H₂O removes a better-held molecule of the layer in about 10^-1 s (C₃H₉OSi* + H₂O → C₃H₁₀OSi + OH*, +0.5 eV). What that leaves can differ from the calculated gap. On HfO₂ one more molecule would still lower the free energy, by about 0.8 eV, so a real layer is probably denser, and may block better. The film's own surface is like HfO₂, so in this model further doses of the inhibitor would fare on the film as they do there.", "without the inhibitor": "By r²SCAN+rVV10, on NH-covered TiN the precursor is taken up by reacting (N–H* + Hf(NMe₂)₄ → N–Hf(NMe₂)₃* + HNMe₂), at about 10^-3 s⁻¹. On HfO₂ the precursor is taken up by reacting (O–H* + Hf(NMe₂)₄ → O–Hf(NMe₂)₃* + HNMe₂), at about 10^4 s⁻¹. Its calculated uptake is at least tenfold faster on HfO₂ by all 3 methods."}}, "run_times": {"about": "Measured hours of all the calculations that this pair draws on, most of which other records share. A card is a GPU.", "programs": ["dft", "dft", "PET-MAD-S 1.6.0", "simple-dftd3 1.7"], "r²SCAN+rVV10": {"core_hours": 1450.36}, "rev-vdW-DF2": {"core_hours": 70.37}, "optB88-vdW": {"core_hours": 90.26}, "HSE06-D3(BJ)": {"core_hours": 12.44, "card_hours": 0.41}, "ωB97M-V": {"core_hours": 35.39, "card_hours": 0.89}, "searches, and other runs": {"core_hours": 492.1, "card_hours": 0.27}}}